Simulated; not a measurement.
{"formula": "YAuSi", "space_group": "P6_3/mmc", "property": "surface energy and work function", "of": {"face": "(0 0 0 1)", "termination": "half a plane of Y, with AuSi at 1.99 Å beneath it as cut"}, "method": {"name": "r²SCAN on a slab", "program": "dft", "known_error": "In our r²SCAN tests, work functions were 0.2 eV too low on average and up to 0.7 (37 faces of 16 crystals), and five elements' mean surface energies within 21% of measurement; compounds' are untested."}, "notes": ["The surface stress is rough: in our test on one face of a metal, it went from 0.8 to 1.9 N/m with the mesh and the thickness.", "The cut leaves half of one plane on each side, and a face that ends in a whole plane can have very different values.", "The cut breaks 19.2 Y–Au (3.16 Å) and 19.2 Y–Si (3.16 Å) bonds per nm², for the two new faces together.", "The slab is bare and stoichiometric. A learned potential (PET-OMat) chose its cut and starting positions, from which r²SCAN relaxed it, with its middle held. A reconstruction may have been missed, and no other thickness was tried.", "The values leave out spin–orbit coupling.", "The remaining notes are on the crystal's structure and ground state.", "A measured crystal that otherwise matches it is reported with a distortion to a lower symmetry, which the calculated one lacks."], "values": {"surface_energy_J_per_m2": 1.55, "work_function_eV": 2.03, "tensile_surface_stress_averaged_over_directions_N_per_m": -0.9, "outer_atoms_move_out_from_slab_middle_A": {"Y": -0.42}}, "structure": {"cell": {"a": 4.247, "c": 7.947}, "sites": [["Y", "2a", 0, 0, 0], ["Au", "2c", "1/3", "2/3", 0.25], ["Si", "2d", "1/3", "2/3", 0.75]], "relaxed_in": "r²SCAN", "starting_structure": "a measured one from the Crystallography Open Database", "slab": {"atoms": 24, "thickness_A": 15.9, "surface_cell": {"a": 4.25, "b": 7.36, "gamma": 90.0}}}, "ground_state": {"method": "r²SCAN", "program": "dft", "energy_above_hull_meV_per_atom": 0, "magnetic_order": "none"}, "notes_on_the_results": {"notes": ["Another cut of this face gives 1.66 J/m², as the mean of its two sides.", "The remaining notes are on the crystal's structure and ground state.", "The crystal's relaxation began in space group P6_3mc with 6 atoms in the primitive cell, and ended within 0.03 Å of the higher symmetry of space group P6_3/mmc."]}, "run_times": {"this_property": ["The learned potential PET-OMat, first guess at the structure, which DFT may not use (6 atoms): 7 s on 4 vCPUs (AMD EPYC).", "The learned potential PET-OMat, screening and relaxations of candidate slabs, 3 runs (at most 112 atoms): from 22 s (1 face) to 3.1 min (13 faces) on 16 vCPUs, summing to 4.6 min.", "r²SCAN relaxation in a fixed cell, 5 runs (cell with vacuum): from 11 s (12 atoms, 81 k-points, 4 steps) to 87 s (30 atoms, 36 k-points, 6 steps) on 16 vCPUs (AMD EPYC), summing to 4.7 min.", "r²SCAN single point, 5 runs: from 24 s (12 atoms, 936 k-points) to 74 s (30 atoms, 65 k-points, cell with vacuum) on 16 vCPUs (AMD EPYC), summing to 4.3 min.", "r²SCAN single point, 4 runs: from 19 s (6 atoms, 1,521 k-points) to 1.8 min (6 atoms, 1,625 k-points) on 4 vCPUs (AMD EPYC), summing to 4.5 min.", "Together these used 3.9 vCPU-hours.", "These runs were for 5 cuts of its faces together."]}}